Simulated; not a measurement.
{"guest": "Sn", "face": "Ir(100)", "about": "Sn in place of Ir, from the face inwards. That bears on whether it gathers at the face of a growing film of Ir, or is buried in it. The real clean face rebuilds into a denser layer, for which this cell has no room.", "method": "Plane-wave PAW DFT in VASP 6.6.1, with its usual datasets at 450 eV. rev-vdW-DF2 made the structures, from the proposals of the learned potential PET-MAD. RPBE, BEEF-vdW and r²SCAN+rVV10 are single points on those, with all lengths scaled to each one's own lattice. The face is an ideal one, in a small cell with no other defect, and energies are electronic unless they say otherwise. The slab is Ir48, 9.6 Å thick with its lowest 16 atoms held, in a cell of 0.60 nm² by 23.2 Å. Its k-mesh is 3×3 for structures and 5×5 for energies, which are extrapolated from a Gaussian smearing of 0.2 eV, and have a dipole correction. The slab's runs have no spin, and each state was tested for a magnet from one start in rev-vdW-DF2. Against rev-vdW-DF2's, lengths are +0.7% in RPBE, +0.6% in BEEF-vdW, -0.4% in r²SCAN+rVV10. The guest is counted from solid α-Sn, and the atom that it replaces from solid Ir.", "search": "One Ir atom was replaced in each of 3 of its planes. At each site, PET-MAD relaxed 32 starts up to 1.5 Å off the site, and DFT the lowest one or two that stayed within 2.4 Å of it and left the other atoms on theirs. Any structure in which whole planes of the film had slid was set aside, even if lower, since these values are for the unfaulted film. The guest may be lower between the atoms, on top of the face, or where a neighbour has filled the site, none of which is sought here, and nor is any barrier.", "known_errors": ["Our check against measurements, mostly quoted ones, had only lone atoms in pure metals, with no halogen and only two on a lattice site. It added the interstitials' zero-point energies. For the deepest H's energy against the enthalpy of solution in the bulk, in 14 cases (H), rev-vdW-DF2 was off by a mean 0.11 eV (24% of their mean size), and by 21% in the changes between them, which met our mark. The first figure is 42% in RPBE, 52% in BEEF-vdW and 23% in r²SCAN+rVV10. For the face's state against the deepest, beside the enthalpy of segregation, in 15 cases (C, S, Si and H), rev-vdW-DF2 was off by a mean 0.29 eV (23% of their mean size), and by 56% in the changes between them, which missed our mark. The first figure is 25% in RPBE, 25% in BEEF-vdW and 30% in r²SCAN+rVV10. Those on a lattice site were off by 0.70 eV (50%) and 0.75 eV (79%), against measurements that we had marked beforehand as weak.", "In random samples, the differences between a case's states and tops moved by a mean 0.01 eV (1% of their mean size) and at most 0.10 eV, in 174 cases, with two more k-points each way in rev-vdW-DF2. Lone atoms' formation energies then moved by a mean 0.01 eV (1% of their mean size) and at most 0.14 eV, in 171 cases. The Bader charges' grid wasn't tested.", "Our DFT code, a second code with its own datasets, differed on the energies between states and tops by a mean 0.02 eV (1% of their mean size) and at most 0.14 eV, in 122 cases, and in r²SCAN+rVV10 by a mean 0.02 eV (1% of their mean size) and at most 0.15 eV, in 122 cases. It didn't repeat the formation energies.", "On lattice sites, a larger slab moved those differences in rev-vdW-DF2 by a mean 0.11 eV (13% of their mean size) and at most 0.53 eV, in 18 cases, and the formation energies by a mean 0.09 eV (5% of their mean size) and at most 0.59 eV, in 20 cases.", "Between the atoms, a larger slab moved those differences in rev-vdW-DF2 by a mean 0.08 eV (4% of their mean size) and at most 0.37 eV, in 9 cases, and the formation energies by a mean 0.05 eV (4% of their mean size) and at most 0.20 eV, in 9 cases.", "With three times the starts, on the same potential, 1 of 119 states and 1 of 15 tops were new or over 0.05 eV lower."], "sites": [{"site_under_the_outermost_atoms_Å": 0.0, "the_guest_lies": "in the site", "formation_energy_eV": {"rev-vdW-DF2": -1.83, "RPBE": -1.57, "BEEF-vdW": -1.7, "r²SCAN+rVV10": -1.9, "range": "0.33 eV, 19% of their mean size", "signs": "agree"}, "energy_over_that_at_3.8_Å_eV": {"rev-vdW-DF2": -2.53, "RPBE": -2.32, "BEEF-vdW": -2.31, "r²SCAN+rVV10": -2.44, "range": "0.22 eV, 9% of their mean size", "signs": "agree"}, "in_rev-vdW-DF2": {"move_off_the_site_Å": 0.58, "height_over_the_clean_face's_outermost_atoms_Å": 0.58, "nearest_neighbours_Å": {"Ir": [2.84, 2.84, 2.84, 2.84, 3.08, 3.08, 3.08, 3.08]}, "bader_charge_e": 0.7, "largest_move_of_a_film_atom_Å": 0.05, "it_and_its_neighbours_Å": "Sn 0.00 0.00 0.58; Ir 1.96 -1.96 0.01; Ir -1.96 -1.96 0.01; Ir -1.96 1.96 0.01; Ir 1.96 1.96 0.01; Ir 0.00 1.93 -1.82; Ir -1.93 0.00 -1.82; Ir 1.93 0.00 -1.82; Ir 0.00 -1.93 -1.82"}}, {"site_under_the_outermost_atoms_Å": 1.8, "the_guest_lies": "in the site", "formation_energy_eV": {"rev-vdW-DF2": 0.72, "RPBE": 0.77, "BEEF-vdW": 0.61, "r²SCAN+rVV10": 0.54, "range": "0.23 eV, 35% of their mean size", "signs": "agree"}, "energy_over_that_at_3.8_Å_eV": {"rev-vdW-DF2": 0.02, "RPBE": 0.03, "BEEF-vdW": -0.01, "r²SCAN+rVV10": 0.01, "range": "0.04 eV, of values near zero", "signs": "too near zero to tell"}, "in_rev-vdW-DF2": {"move_off_the_site_Å": 0.02, "height_over_the_clean_face's_outermost_atoms_Å": -1.81, "nearest_neighbours_Å": {"Ir": [2.71, 2.71, 2.71, 2.71, 2.78, 2.78, 2.78, 2.78, 2.78, 2.78, 2.78, 2.78]}, "bader_charge_e": 1.13, "largest_move_of_a_film_atom_Å": 0.07, "it_and_its_neighbours_Å": "Sn 0.00 0.00 -1.81; Ir 0.00 -1.95 0.07; Ir 0.00 1.95 0.07; Ir -1.95 0.00 0.07; Ir 1.95 0.00 0.07; Ir -1.96 1.96 -1.81; Ir 1.96 1.96 -1.81; Ir -1.96 -1.96 -1.81; Ir 0.00 1.96 -3.78; Ir 1.96 -1.96 -1.81; Ir -1.96 0.00 -3.78; Ir 1.96 0.00 -3.78; Ir 0.00 -1.96 -3.78"}}, {"site_under_the_outermost_atoms_Å": 3.8, "the_guest_lies": "in the site", "formation_energy_eV": {"rev-vdW-DF2": 0.7, "RPBE": 0.75, "BEEF-vdW": 0.61, "r²SCAN+rVV10": 0.53, "range": "0.22 eV, 34% of their mean size", "signs": "agree"}, "in_rev-vdW-DF2": {"move_off_the_site_Å": 0.02, "height_over_the_clean_face's_outermost_atoms_Å": -3.75, "nearest_neighbours_Å": {"Ir": [2.77, 2.77, 2.77, 2.77, 2.79, 2.79, 2.79, 2.79, 2.79, 2.79, 2.79, 2.79]}, "bader_charge_e": 1.02, "largest_move_of_a_film_atom_Å": 0.08, "it_and_its_neighbours_Å": "Sn 0.00 0.00 -3.75; Ir 0.00 1.96 -5.71; Ir -1.96 0.00 -5.71; Ir 1.96 0.00 -5.71; Ir 0.00 -1.96 -5.71; Ir -1.97 1.97 -3.74; Ir 1.97 -1.97 -3.74; Ir 1.97 1.97 -3.74; Ir -1.97 -1.97 -3.74; Ir 0.00 1.94 -1.75; Ir 1.94 0.00 -1.75; Ir -1.94 0.00 -1.75; Ir 0.00 -1.94 -1.75"}}], "run_times": ["rev-vdW-DF2 single points on a crystal at several volumes in VASP, 2 runs (1 to 2 atoms): 359 to 444 s each on 16 vCPUs (AMD EPYC).", "RPBE single points on a crystal at several volumes in VASP, 2 runs (1 to 2 atoms): 35 to 39 s each on 16 vCPUs (AMD EPYC, Intel Xeon).", "BEEF-vdW single points on a crystal at several volumes in VASP, 2 runs (1 to 2 atoms): 226 to 406 s each on 16 vCPUs (Intel Xeon).", "r²SCAN+rVV10 single points on a crystal at several volumes in VASP, 2 runs (1 to 2 atoms): 80 to 303 s each on 16 vCPUs (AMD EPYC).", "a search with the learned potential PET-MAD, 4 runs (48 atoms): 39 to 67 s each on 16 vCPUs (AMD EPYC).", "rev-vdW-DF2 relaxation of a slab in VASP, with the learned potential PET-MAD choosing the steps, 5 runs (48 atoms): 438 to 837 s each on 16 vCPUs (AMD EPYC).", "rev-vdW-DF2 single point on a slab in VASP, with Bader's charges by critic2, 4 runs (48 atoms): 439 to 601 s each on 16 vCPUs (AMD EPYC).", "RPBE, BEEF-vdW and r²SCAN+rVV10 single points on a slab in VASP, 4 runs (48 atoms): 2,249 to 3,043 s each on 16 vCPUs (AMD EPYC).", "rev-vdW-DF2 test for spin in VASP, 4 runs (48 atoms): 879 to 1,068 s each on 16 vCPUs (AMD EPYC, Intel Xeon)."]}